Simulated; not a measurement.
{"formula": "Bi4Co6O19", "space_group": "R3", "property": "plasma frequency and Fermi velocity", "method": {"name": "r²SCAN+U (U = 2.3 eV on Co)", "program": "The DFT code and BoltzTraP2 26.3.1", "known_error": "In our tests on 28 metals, its plasma frequencies missed the measured ones by 13% in the median and were mostly too high, most of all in the magnets Fe and FeSn, at 1.7 and 2.6 times the measured."}, "notes": ["BoltzTraP2 interpolated the bands from 903 irreducible k-points. The sums over the Fermi surface are at 300 K, without spin–orbit coupling. The plasma frequency is Drude's, unscreened. All electrons are taken to have one mean free path λ, which isn't calculated. Correlations that make electrons heavier are left out.", "These figures depend on the U, and this method can leave a real Mott insulator metallic.", "These are the figures of the magnetic order that is given, and can change much with that order.", "The remaining notes are on the crystal's structure and ground state.", "r²SCAN+U can choose the wrong magnetic order, or give one to a crystal that really has none.", "With a U, an order of the d orbitals can distort a crystal far more than it really does."], "caution": "The crystal's structure or ground state is in some doubt; see the notes after the results.", "values": {"plasma_frequency_eV": 0.65, "rms_fermi_velocity_1e5_m_per_s": 0.96, "resistivity_times_mean_free_path_1e-16_ohm_m2": 120, "lowest_plasma_frequency_eV": 0.58, "highest_plasma_frequency_eV": 0.76, "resistivity_times_mean_free_path_along_best_axis_1e-16_ohm_m2": 87.2, "resistivity_times_mean_free_path_along_worst_axis_1e-16_ohm_m2": 148, "spin_polarisation_of_current_percent": -99}, "structure": {"cell": {"a": 12.048, "c": 7.47}, "sites": [["Bi", "3a", 0, 0, 0], ["Bi", "9b", 0.1082, 0.5555, 0.2384], ["Co", "9b", 0.0532, 0.604, 0.796], ["Co", "9b", 0.113, 0.3833, 0.9151], ["O", "3a", 0, 0, 0.6834], ["O", "9b", 0.0295, 0.355, 0.4009], ["O", "9b", 0.043, 0.7019, 0.3501], ["O", "9b", 0.0702, 0.186, 0.2564], ["O", "9b", 0.0984, 0.5473, 0.5883], ["O", "9b", 0.1984, 0.7582, 0.7445], ["O", "9b", 0.213, 0.7825, 0.119]], "relaxed_in": "r²SCAN+U (U = 2.3 eV on Co)", "starting_structure": "a calculated one from the Alexandria database"}, "ground_state": {"method": "r²SCAN+U", "program": "dft", "energy_above_hull_meV_per_atom": 135, "magnetic_order": "ferromagnetic", "kind_of_order_is_decided_in_this_method": false}, "notes_on_the_results": {"notes": ["The plasma frequency is 0.58 eV in the ab plane and 0.76 along c, with a root mean square of 0.65.", "The resistivity times λ is 148 × 10⁻¹⁶ Ω m² in the ab plane and 87.2 along c, with a harmonic mean of 120.", "The mean plasma frequency is 0.04 eV for the majority spin and 0.65 eV for the minority spin, which add in squares. In these sums the two spins have 0.00 and 0.18 states per eV and atom. With one relaxation time, the current's spin polarisation is 99%, in favour of the minority spin.", "The remaining notes are on the crystal's structure and ground state.", "The crystal's relaxation began in space group I23 with 29 atoms in the primitive cell, and didn't keep that symmetry.", "The magnetic order is undecided, since the lowest states are too close to rank with confidence.", "The ground state's Fermi level lies about 0.3 eV below a gap of about 0.7 eV, with 2 holes between them for every 29 atoms.", "The crystal comes out as a metal with its U, which suits insulators: a U favours moments, and an order of charges or orbitals that would open a gap can be missed."]}, "run_times": {"this_property": ["r²SCAN+U single point with band energies, 9 runs (29 atoms, 256 k-points, spin-polarised): from 82 s (bands at 50 k-points) to 5.1 min (bands at 320 k-points) on 16 vCPUs (AMD EPYC), summing to 32 min.", "BoltzTraP2, band interpolation and Boltzmann transport, 4 runs (29 atoms): from 4 s (12 bands, 50 irreducible k-points) to 7 s (12 bands, 903 irreducible k-points) on 4 vCPUs (Intel Xeon), summing to 19 s.", "Together these used 8.5 vCPU-hours."]}}